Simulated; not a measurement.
{"formula": "Ni5Al3", "space_group": "Cmmm", "property": "relaxed structure and formation energy", "method": {"name": "r²SCAN", "program": "dft", "known_error": "On alloys and other crystals with few anions or none in our tests, it missed measured formation enthalpies by 0.05 eV per atom and volumes by 1.5% on average."}, "notes": ["A learned potential took the relaxation's first steps, and DFT finished it. No distortion of lower symmetry was looked for, except any that an order of spins or orbitals brings, so the crystal may be unstable against one.", "The hull is built from a list of measured and predicted phases of these elements, in the same method. Most of those were relaxed by a learned potential and then loosely by DFT, which in a few left the potential's cell as it was.", "In our tests the cohesive energies of 22 transition metals missed by 0.4 eV per atom on average, and a compound carries its elements' errors in proportion.", "The states at the Fermi level are averaged over about 0.1 eV.", "A label such as Ni1 counts that element's sites, in the structure's order.", "The formation energy is relative to ferromagnetic fcc Ni and fcc Al."], "structure": {"cell": {"a": 6.593, "b": 7.385, "c": 3.726}, "sites": [["Ni", "2a", 0, 0, 0], ["Ni", "4e", 0.25, 0.25, 0], ["Ni", "4h", 0.2765, 0, 0.5], ["Al", "2b", 0.5, 0, 0], ["Al", "4j", 0, 0.2206, 0.5]], "relaxed_in": "r²SCAN", "before_relaxation": {"source": "a calculated one from the Materials Project", "space_group": "Cmmm", "cell": {"a": 6.556, "b": 7.401, "c": 3.725}, "sites": [["Ni", "2a", 0, 0, 0], ["Ni", "4e", 0.25, 0.25, 0], ["Ni", "4h", 0.2759, 0, 0.5], ["Al", "2b", 0.5, 0, 0], ["Al", "4j", 0, 0.2213, 0.5]]}}, "values": {"formation_energy_eV_per_atom": -0.559, "energy_above_hull_meV_per_atom": 0, "cohesive_energy_eV_per_atom": 4.81, "band_gap_eV": 0.0, "states_at_fermi_level_per_eV_per_atom": 0.47, "unenhanced_sommerfeld_coefficient_mJ_per_K2_per_mol_of_atoms": 1.11, "density_g_per_cm3": 6.85, "volume_Å3_per_atom": 11.34, "magnetic_order": "none", "dimensions_of_bonding": 3, "is_polar": false, "nearest_neighbours_Å": {"Ni–Al": 2.38, "Ni–Ni": 2.47}, "neighbours": {"Ni1": "4 Al at 2.47 Å and 8 Ni (4 at 2.47 and 4 at 2.61 Å) [cuboctahedron]", "Ni2": "6 Ni (2 at 2.47 and 4 at 2.63 Å) and 6 Al (2 at 2.47 and 4 at 2.50 Å) [cuboctahedron]", "Ni3": "6 Al (2 at 2.38, 2 at 2.44 and 2 at 2.54 Å) and 6 Ni (2 at 2.61 and 4 at 2.63 Å)", "Al1": "8 Ni (4 at 2.38 and 4 at 2.47 Å) and 4 Al at 2.78 Å [distorted cuboctahedron]", "Al2": "10 Ni at 2.44 to 2.54 Å and 2 Al at 2.78 Å [cuboctahedron]"}, "lowest_mixture_of_other_formulas": [{"formula": "Ni2Al", "space_group": "Pmma", "share_of_atoms": 0.75, "formation_energy_eV_per_atom": -0.515, "structure_is_by_analogy": true}, {"formula": "NiAl", "space_group": "Pm-3m", "share_of_atoms": 0.25, "formation_energy_eV_per_atom": -0.676, "structure_is_from": "the Materials Project"}], "energy_above_that_mixture_meV_per_atom": -4}, "measured": ["Measured: density 6.7 g/cm³."], "notes_on_the_results": {"notes": ["Another structure of this formula, one built by analogy with a form of Pt₅Al₃, in space group Pbam, lies 2 meV per atom above the crystal, which counts as a tie, and has nearly the same volume.", "The relaxed crystal is itself among the listed phases, one from the Materials Project, and the Materials Project or the COD lists a sample in its space group.", "No lower state came from starting with parallel spins."]}, "run_times": {"relaxation_and_ground_state": ["r²SCAN single point, 5 runs (8 atoms): from 4 s (336 k-points, light settings) to 65 s (336 k-points, spin-polarised, light settings) on 4 vCPUs (AMD EPYC), summing to 2.5 min.", "r²SCAN relaxation (8 atoms, 448 k-points, 5 steps): 18 s on 16 vCPUs (AMD EPYC).", "r²SCAN single point with band energies (8 atoms, 512 k-points, bands at 382 k-points): 9 s on 16 vCPUs (AMD EPYC).", "Together these used 17 vCPU-minutes."]}}